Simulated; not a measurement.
{"formula": "CuSbO3F", "space_group": "P-1", "property": "Mössbauer parameters", "of": {"nucleus": "121Sb"}, "method": {"name": "r²SCAN", "program": "dft", "known_error": "In our tests its isomer shifts missed 16 measured ones by 0.5 mm/s on average, and its quadrupole couplings missed 83 measured ones of various elements, three of them Sb's, by 10% in the median."}, "notes": ["The parameters are for atoms at rest. Velocities are for the γ ray of 37.13 keV. They are calculated without the U, on the structure and in the magnetic order that r²SCAN+U gave. The coupling is eQVzz, for the ground level's tabulated quadrupole moment Q of −543 mb (Stone, IAEA, INDC(NDS)-0833, 2021).", "The hyperfine field rests on the calculated magnetic order, leaves out its orbital and dipolar parts, and isn't given as a value. At Sb in Pd₂MnSb it was 15% too large (Phys. Rev. C 13, OSTI 7362589).", "The isomer shift is against InSb, from the density at the nucleus by a straight line that is fitted to the measured shifts of 16 sites. In our tests that line put InSb itself at +0.47 mm/s, and not at zero. How well it ranks similar crystals hasn't been tested.", "Spin–orbit coupling is left out, which can move the gradients at and beside Sb. In our tests it moved some heavy elements' by next to nothing, and Bi's in Bi₂Se₃ by over half.", "The gradients are those of the magnetic state, whose order, uneven filling of the orbitals or slight distortion can give a site a gradient or an asymmetry that the structure's symmetry forbids.", "The remaining notes are on the crystal's structure and ground state.", "In our tests on ten oxides and oxychlorides of divalent Cu, the gap in r²SCAN with a U missed measured ones by 0.4 eV on average, and was from 1.0 too narrow to 0.4 too wide.", "r²SCAN+U can choose the wrong magnetic order, or give one to a crystal that really has none."], "caution": "The crystal's structure or ground state is in some doubt; see the notes after the results.", "structure": {"cell": {"a": 3.864, "b": 6.594, "c": 6.672, "alpha": 59.8, "beta": 83.83, "gamma": 80.41}, "sites": [["Cu", "2i", 0.2271, 0.3461, 0.2005], ["Sb", "2i", 0.2415, 0.1843, 0.7787], ["O", "2i", 0.1761, 0.4054, 0.8921], ["O", "2i", 0.2481, 0.9111, 0.1332], ["O", "2i", 0.2886, 0.368, 0.4598], ["F", "2i", 0.337, 0.8922, 0.7387]], "relaxed_in": "r²SCAN+U (U = 3 eV on Cu)", "starting_structure": "a calculated one from the Open Quantum Materials Database"}, "values": {"sites": {"Sb": {"isomer_shift_mm_per_s": 7.22, "quadrupole_coupling_mm_per_s": 8.28, "Vzz_1e21_V_per_m2": -18.9, "asymmetry": 0.25, "Vzz_axis": "at 24° to its shortest bond (to O)", "contact_hyperfine_field_T": null}}}, "ground_state": {"method": "r²SCAN+U", "program": "dft", "energy_above_hull_meV_per_atom": 125, "magnetic_order": "antiferromagnetic"}, "notes_on_the_results": {"notes": ["At Sb the calculation gives a contact hyperfine field of size 6.2 T.", "By Löwdin's projections, Sb's valence shell holds 1.00 s and 1.70 p electrons, of which the p orbital along the axis of Vzz holds 0.58 electrons, and the two across it 0.56 each on average. These counts move charge from anions to cations, so they compare only between sites with like neighbours, and to about 0.03 electron. In our tests an imbalance of under 0.2 electron followed the gradient poorly. In a few test crystals an s electron was worth about −19 mm/s of shift, and a p electron +1.", "The remaining notes are on the crystal's structure and ground state.", "The electrons with a U may settle in several states, and this is the lowest that a search found in this cell."]}, "run_times": {"this_property": ["r²SCAN single point, 3 runs (24 atoms, spin-polarised): from 24 s (36 k-points) to 85 s (150 k-points) on 16 vCPUs (AMD EPYC), summing to 2.9 min.", "r²SCAN single point with electric field gradients (24 atoms, 150 k-points, spin-polarised): 59 s on 16 vCPUs (AMD EPYC).", "Together these used 63 vCPU-minutes."]}}